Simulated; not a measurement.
{"formula": "V2Te3", "space_group": "C2/m", "property": "Bader charges", "method": {"name": "r²SCAN+rVV10, with Bader's analysis of the density", "program": "our DFT code", "known_error": "In our tests on over 100 crystals, our DFT code's and VASP's mean charges of an element differed by 0.01 e in the median, and by about 0.3 e at most, in perchlorates, where our DFT code's match a calculation with all the electrons."}, "notes": ["Sites are numbered by element in the order of the structure's list, and are given only where an element's atoms differ by 0.05 e or more.", "A Bader charge is not an oxidation state: in a salt it's usually smaller, and in an alloy it also counts how the atoms share the space.", "Our own script averages the atoms' charges, and gives any maximum of the density on a bond between two like atoms of a non-metal or metalloid to those atoms.", "The values leave out spin–orbit coupling.", "The remaining notes are on the crystal's structure and ground state.", "Without a U, the gap in r²SCAN+rVV10 of a compound with moments on an open d shell can be several times too narrow.", "r²SCAN+rVV10 can choose the wrong magnetic order, or give one to a crystal that really has none."], "structure": {"cell": {"a": 14.426, "b": 3.519, "c": 12.244, "beta": 123.84}, "sites": [["V", "4i", 0.0769, 0, 0.1306], ["V", "4i", 0.2657, 0, 0.602], ["Te", "4i", 0.0756, 0, 0.3548], ["Te", "4i", 0.3029, 0, 0.2911], ["Te", "4i", 0.3973, 0, 0.0261]], "relaxed_in": "r²SCAN+rVV10", "starting_structure": "a calculated one from the Open Quantum Materials Database"}, "values": {"mean_charges_e": {"V": 1.0, "Te": -0.67}, "charges_of_unlike_sites_e": {"V1": 1.03, "V2": 0.98, "Te1": -0.74, "Te2": -0.65, "Te3": -0.62}, "mean_basin_volumes_Å3": {"V": 12.1, "Te": 35.0}}, "ground_state": {"method": "r²SCAN+rVV10", "program": "our DFT code", "energy_above_hull_meV_per_atom": 145, "magnetic_order": "antiferromagnetic"}, "notes_on_the_results": {"notes": ["The remaining notes are on the crystal's structure and ground state.", "Another structure of this formula, one built by analogy in space group P-1, lies 140 meV per atom below the crystal."]}, "run_times": {"this_property": ["Our DFT code, r²SCAN+rVV10 single point with Bader charges (10 atoms, 288 k-points, spin-polarised): 67 s on 16 vCPUs (AMD EPYC)."]}}